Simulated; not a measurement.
{"formula": "BaNiZn", "space_group": "Pnma", "property": "electric field gradients and quadrupole couplings", "method": {"name": "r²SCAN", "program": "our DFT code", "known_error": "In our tests on 74 crystals, 83 quadrupole couplings of various elements lay typically 10% from the measured ones, and within 25% four times in five, though small ones can be far off."}, "notes": ["The gradients are for atoms at rest. Vzz is the tensor's principal value of largest size. A coupling is the size of eQVzz/h, for the isotope's tabulated quadrupole moment Q (Stone, IAEA, INDC(NDS)-0833, 2021).", "The gradient at Ni is less sure than the known error says. In our repeats of gradients over 0.3 × 10²¹ V/m² that passed our other checks, our DFT code's and VASP's sizes differed by over a quarter at 17 of 48 sites of Ni and 12 of 44 of Ir, against 4% of all others."], "caution": "Some of these results are doubtful; see the notes after them.", "values": {"sites": {"Ba": {"Vzz_1e21_V_per_m2": -6.24, "asymmetry": 0.64, "isotope": "137Ba", "quadrupole_coupling_size_MHz": 35.6, "highest_NQR_line_MHz": 19.0}, "Ni": {"Vzz_1e21_V_per_m2": 4.5, "asymmetry": 0.3, "isotope": "61Ni", "quadrupole_coupling_size_MHz": 17.6, "highest_NQR_line_MHz": 8.94}, "Zn": {"Vzz_1e21_V_per_m2": 7.66, "asymmetry": 0.01, "Vzz_axis": "at 82° to its shortest bond (to Ni)", "isotope": "67Zn", "quadrupole_coupling_size_MHz": 22.6, "highest_NQR_line_MHz": 6.78}}}, "structure": {"cell": {"a": 8.251, "b": 4.193, "c": 9.249}, "sites": [["Ba", "4c", 0.0069, 0.25, 0.2092], ["Ni", "4c", 0.4143, 0.25, 0.9868], ["Zn", "4c", 0.2035, 0.25, 0.5439]], "relaxed_in": "r²SCAN", "starting_structure": "a guess, made by putting other elements into a known structure and scaling its cell"}, "ground_state": {"method": "r²SCAN", "program": "our DFT code", "energy_above_hull_meV_per_atom": 102, "magnetic_order": "none"}, "notes_on_the_results": {"notes": ["Among the atoms of Zn, Vzz lies along 2 different directions.", "At Ba and Ni, a coarser mesh of k-points may change the gradient by up to a quarter, or by 0.04 × 10²¹ V/m² where it is small.", "The remaining notes are on the crystal's structure and ground state.", "The crystal's relaxation moved far from the starting structure."]}, "run_times": {"this_property": ["Our DFT code, r²SCAN single point with electric field gradients, 2 runs (12 atoms): 14 s (300 k-points) and 38 s (600 k-points) on 16 vCPUs (Intel Xeon)."]}}